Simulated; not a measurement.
{"formula": "RaGa2SiS6", "space_group": "P1", "property": "relaxed structure and formation energy", "method": {"name": "r²SCAN", "program": "dft", "known_error": "On compounds other than oxides and halides in our tests, it missed measured formation enthalpies by 0.06 eV per atom and volumes by 1.6% on average."}, "notes": ["A learned potential took the relaxation's first steps, and DFT finished it. No distortion of lower symmetry was looked for, except any that an order of spins or orbitals brings, so the crystal may be unstable against one.", "The values with spin–orbit coupling rest on a further run, with no atom moved. All the others leave it out.", "The hull is built from a list of measured and predicted phases of these elements, in the same method. Most of those were relaxed by a learned potential and then loosely by DFT, which in a few left the potential's cell as it was.", "A label such as Ga1 counts that element's sites, in the structure's order.", "Our list of phases has no other structure of this formula, so none was compared.", "Nearly all the compounds of Ra from which the hull is built are copies of like elements' compounds, so a missing competing phase is likelier than usual.", "Radium has no stable isotope, so this crystal is radioactive.", "The gap in r²SCAN is typically 20 to 30% too narrow, by our tests."], "structure": {"cell": {"a": 6.228, "b": 6.292, "c": 6.444, "alpha": 99.58, "beta": 103.38, "gamma": 98.5}, "sites": [["Ra", "1a", 0, 0, 0], ["Ga", "1a", 0.5281, 0.3821, 0.8144], ["Ga", "1a", 0.7871, 0.5234, 0.4082], ["Si", "1a", 0.3712, 0.8065, 0.5467], ["S", "1a", 0.113, 0.5873, 0.2927], ["S", "1a", 0.2489, 0.1081, 0.575], ["S", "1a", 0.4212, 0.7179, 0.856], ["S", "1a", 0.5669, 0.2576, 0.1287], ["S", "1a", 0.6758, 0.8557, 0.4517], ["S", "1a", 0.8633, 0.4341, 0.7385]], "relaxed_in": "r²SCAN", "before_relaxation": {"source": "a guess, made by putting other elements into another crystal's structure, with its cell estimated from like compounds, by learned potentials and a fit to DFT's volumes", "space_group": "P1", "cell": {"a": 6.245, "b": 6.315, "c": 6.469, "alpha": 99.39, "beta": 103.3, "gamma": 98.45}, "sites": [["Ra", "1a", 0, 0, 0], ["Ga", "1a", 0.5355, 0.3854, 0.814], ["Ga", "1a", 0.7959, 0.5279, 0.406], ["Si", "1a", 0.3794, 0.8108, 0.5441], ["S", "1a", 0.1237, 0.5886, 0.2928], ["S", "1a", 0.2585, 0.1124, 0.5743], ["S", "1a", 0.4271, 0.7197, 0.8523], ["S", "1a", 0.5732, 0.2639, 0.1295], ["S", "1a", 0.6846, 0.8594, 0.449], ["S", "1a", 0.8691, 0.4348, 0.7348]]}}, "values": {"formation_energy_eV_per_atom": -1.224, "energy_above_hull_meV_per_atom": 0, "cohesive_energy_eV_per_atom": 4.18, "band_gap_eV": 3.39, "gap_is_direct": false, "least_direct_gap_eV": 3.52, "density_g_per_cm3": 4.09, "volume_Å3_per_atom": 23.76, "magnetic_order": "none", "formation_energy_with_spin_orbit_eV_per_atom": -1.223, "band_gap_with_spin_orbit_eV": 3.39, "least_direct_gap_with_spin_orbit_eV": 3.52, "dimensions_of_bonding": 3, "is_polar": true, "nearest_neighbours_Å": {"Si–S": 2.12, "Ga–S": 2.24, "Ra–S": 3.51}, "neighbours": {"Ra": "12 S at 3.51 to 4.05 Å [RaS₁₂ cuboctahedron; 1 more S at 4.83 Å]", "Ga1 and Ga2": "4 S at 2.24 to 2.32 Å [GaS₄ tetrahedron, angles 101 to 117°]", "Si": "4 S (1 at 2.12, 2 at 2.13 and 1 at 2.14 Å) [SiS₄ tetrahedron, angles 103 to 115°]", "S1, S2 and S3": "1 Si at 2.13 to 2.14 Å, 1 Ga at 2.30 to 2.32 Å (Si–S–Ga 107 to 110°) and 2 Ra at 3.51 to 3.74 Å", "S4 and S6": "2 Ga at 2.24 to 2.27 Å (104 to 109° apart) and 2 Ra at 3.51 to 3.56 Å", "S5": "1 Si at 2.12 Å, 1 Ga at 2.29 Å (Si–S–Ga 107°) and 2 Ra at 3.53 and 4.05 Å"}, "shortest_distances_of_other_pairs_Å": {"Ga–Ga": 3.54, "Ga–Si": 3.55}, "lowest_mixture_of_other_formulas": [{"formula": "RaGa4S7", "space_group": "Pmn2_1", "share_of_atoms": 0.6, "formation_energy_eV_per_atom": -1.168, "structure_is_by_analogy": true}, {"formula": "SiS2", "space_group": "Ibam", "share_of_atoms": 0.225, "formation_energy_eV_per_atom": -0.759, "structure_is_from": "the Materials Project"}, {"formula": "Ra2SiS4", "space_group": "Pnma", "share_of_atoms": 0.175, "formation_energy_eV_per_atom": -1.843, "structure_is_by_analogy": true}], "energy_above_that_mixture_meV_per_atom": -30}, "notes_on_the_results": {"notes": ["Through its 12 S, Ra shares edges with 6 Ra, 6 Ga and 3 Si, and corners with 4 Ga and 2 Si. Through its 4 S, each Ga shares edges with 3 Ra, and corners with 2 Ra, 2 Ga (Ga–S–Ga 104 to 109°) and 2 Si. Through its 4 S, Si shares edges with 3 Ra, and corners with 2 Ra and 4 Ga.", "The formation energy is relative to bcc Ra, α-Ga, diamond Si and orthorhombic S₈.", "The relaxed crystal is itself among the listed phases, one built by analogy with a form of BaGa₂SiS₆.", "No moments survive from a start with parallel spins.", "The band gap is indirect, from a point near k = (0.27, 0.27, 0.24) to the zone-boundary point k = (0, 0.5, −0.5). The least direct gap lies at the zone-boundary point k = (0, 0.5, −0.5). Here k is in the reciprocal axes of the conventional cell."]}, "run_times": {"relaxation_and_ground_state": ["The learned potential PET-MAD, first guess at the structure, which DFT may not use (10 atoms): 15 s on 4 vCPUs (AMD EPYC).", "r²SCAN single point, 2 runs (10 atoms): 26 s (36 k-points) and 2.1 min (48 k-points, spin-polarised) on 4 vCPUs (Intel Xeon).", "r²SCAN single point (10 atoms, 180 k-points): 23 s on 16 vCPUs (Intel Xeon).", "r²SCAN relaxation (10 atoms, 48 k-points, 8 steps): 25 s on 16 vCPUs (AMD EPYC).", "r²SCAN single point with band energies (10 atoms, 48 k-points, bands at 181 k-points): 33 s on 16 vCPUs (Intel Xeon).", "r²SCAN single point with band energies (10 atoms, 48 k-points, bands at 61 k-points): 78 s on 4 vCPUs (Intel Xeon).", "r²SCAN+SOC single point with band energies (10 atoms, 36 k-points, bands at 13 k-points): 18 s on 16 vCPUs (AMD EPYC).", "Together these used 43 vCPU-minutes."]}}